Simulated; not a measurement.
{"subject": "Segregation of Si in place of Co to the coincidence interface of B20 CoSi(001) with bcc Ta(110)", "series": ["Guests in place of Co at the coincidence interface of B20 CoSi(001) with bcc Ta(110), in which the guest changes", "Si in place of Co at the interfaces of CoSi (B20), in which the other material or the faces that meet changes"], "method": "Plane-wave PAW r²SCAN, at a cutoff of 510 eV, with no spin–orbit coupling, zero-point energy or entropy. The periodic cell has 204 sites and one guest for every 1.15 nm² of the interface, 8.8 Å from its images. Its size is fixed, and its second interface, whose atoms are held, is 13.6 Å away across the CoSi. The learned potential PET-MAD proposed forms at the interface from 78 starts. r²SCAN relaxed 7 of those forms, mostly the likeliest to be lowest. The perfect crystal, in a cell of 128 sites, was searched likewise. A guest beside a vacancy wasn't tried, and a large one may lie lower there. Nor was it tried on the sites of the Ta or inside that, where it may lie lower. Relaxations ran to 0.015 eV/Å, looser than the program's default, on 3 k-points with a Gaussian smearing of 0.25 eV. Each energy is a single point on 22 k-points, at a smearing of 0.15 eV, with a search for lower electronic states, extrapolated to no smearing. In those the program solves a few k-points and interpolates to the rest, which isn't its default, and the search's trials take a coarser mesh. The other cells' meshes are about as dense. The other methods are such single points on r²SCAN's lowest structures, scaled to their own volume of CoSi: PBEsol (390 eV, lengths × 1.0007) and RPBE (390 eV, lengths × 1.0174). Neighbours are an element's atoms up to 1.25 times as far as its nearest. A segregation energy is a form's energy less that of the guest's lowest form in the perfect crystal, so a negative one means that the interface binds it. The perfect crystal's lowest form was also relaxed in r²SCAN in a cell of 432 sites. That changes its lowest energy by -0.35 eV in r²SCAN, and the segregation energies count from there. PBEsol and RPBE take r²SCAN's change. Whether the guest would dissolve or precipitate isn't tested.", "known_errors": "In our tests on 6 cases at interfaces, twice the area moved the lowest segregation energy by 0.04 eV on average (8% of the mean size, and at most 0.11 eV), and the change in the work of separation by 0.07 eV on average (8% of the mean size, and at most 0.18 eV). Harder searches on other potentials found a form over 0.05 eV lower, in the bulk or at the interface, in none of 20 random cases, and on the faces in 4 of 20. None of those tests had a compound wire or SiO2. ", "lab_check": "Too few measurements could be compared to pass or fail our segregation energies at interfaces. Against the only one, a loosely measured enthalpy at Al's interface with Al₂O₃, r²SCAN bound the guest too weakly, by 57% of the measured size.", "clean_interface": {"method": "r²SCAN", "surface_cells_of_wire_and_partner": [6, 15], "angle_between_their_shortest_lattice_vectors_deg": 1.0, "wire_strain_percent": 0, "partner_principal_strains_percent": [2.7, -3.2], "wire_thickness_A": 13.6, "partner_thickness_A": 9.3, "wire_atoms_in_a_full_layer": 24, "wire_atoms_added_at_the_interface": 0, "wires_outer_layers": [{"atoms": 24, "spacing_from_the_partners_first_layer_A": 2.4}], "pairs_across_the_interface": {"Co-Ta": {"shortest_A": 2.35, "within_3.55_A": {"pairs_per_nm2": 30.4, "mean_A": 2.98}}, "Si-Ta": {"shortest_A": 2.47, "within_3.37_A": {"pairs_per_nm2": 27.8, "mean_A": 2.87}}}, "work_of_separation_J_m2": 3.81, "work_of_parting_one_layer_within_the_wire_J_m2": 3.12, "doubts": ["Some of these results are doubtful; see the notes after them."], "found_by": "learned potentials' searches over translations and the number of the wire's formula units, with the lowest forms relaxed in r²SCAN. The orientation and termination were chosen, and the interface was kept sharp.", "notes_on_the_results": {"doubts": ["It has an electronic state 0.09 eV a cell below the one in which it was relaxed."]}}, "doubts": ["Some of these results are doubtful; see the notes after them."], "in_the_perfect_crystal": [{"form": "in place of Co", "r²SCAN": {"site_without_the_guest": {"neighbours": "7 Si at a mean 2.35 Å and 6 Co at a mean 2.70 Å", "Voronoi_volume_A3": 10.5}, "guest_to_neighbours_A": {"Si": [2.43, 2.48, 2.48, 2.48, 2.55, 2.55, 2.55], "Co": [2.52, 2.52, 2.52, 2.6, 2.6, 2.6]}, "guest_Voronoi_volume_A3": 11.2, "largest_move_of_the_host_A": 0.18, "guest_Bader_charge_e": 0.26}}], "at_the_interface": [{"form": "in place of Co, 0.9 Å from the plane", "such_places_per_nm2": 0.87, "r²SCAN": {"site_without_the_guest": {"neighbours": "6 Si at a mean 2.36 Å and 5 Co at a mean 2.69 Å", "Voronoi_volume_A3": 11.9}, "guest_off_that_site_A": 0.97, "guest_to_neighbours_A": {"Co": [2.27, 2.34], "Si": [2.38, 2.44, 2.58, 2.6], "Ta": [2.51, 2.6, 3.01]}, "guest_Voronoi_volume_A3": 13.0, "largest_move_of_the_host_A": 0.26, "guest_Bader_charge_e": -0.13, "segregation_energy_eV": -2.01}}, {"form": "in place of Co, 1.1 Å from the plane", "such_places_per_nm2": 0.87, "r²SCAN": {"site_without_the_guest": {"neighbours": "5 Si at a mean 2.33 Å, 2 Ta at a mean 2.59 Å and 3 Co at a mean 2.62 Å", "Voronoi_volume_A3": 11.6}, "guest_to_neighbours_A": {"Co": [2.29, 2.44, 2.84], "Si": [2.34, 2.45, 2.48, 2.67, 2.71], "Ta": [2.51, 2.69, 2.79]}, "guest_Voronoi_volume_A3": 12.4, "largest_move_of_the_host_A": 0.31, "guest_Bader_charge_e": -0.29, "segregation_energy_eV": -1.97}}, {"form": "in place of Co, 0.9 Å from the plane", "such_places_per_nm2": 0.87, "r²SCAN": {"site_without_the_guest": {"neighbours": "5 Si at a mean 2.40 Å, 3 Ta at a mean 2.68 Å and 3 Co at a mean 2.68 Å", "Voronoi_volume_A3": 12.0}, "guest_to_neighbours_A": {"Si": [2.32, 2.45, 2.58, 2.65, 2.72], "Co": [2.41, 2.48, 2.64], "Ta": [2.59, 2.68, 2.79]}, "guest_Voronoi_volume_A3": 12.6, "largest_move_of_the_host_A": 0.2, "guest_Bader_charge_e": -0.26, "segregation_energy_eV": -1.81}}, {"form": "in place of Co, 0.7 Å from the plane", "such_places_per_nm2": 0.87, "r²SCAN": {"site_without_the_guest": {"neighbours": "6 Si at a mean 2.38 Å, 5 Co at a mean 2.76 Å and 4 Ta at a mean 3.41 Å", "Voronoi_volume_A3": 12.4}, "guest_off_that_site_A": 0.96, "guest_to_neighbours_A": {"Co": [2.33, 2.36], "Si": [2.38, 2.44, 2.53, 2.82], "Ta": [2.52, 2.65, 2.69]}, "guest_Voronoi_volume_A3": 13.2, "largest_move_of_the_host_A": 0.4, "guest_Bader_charge_e": -0.27, "segregation_energy_eV": -1.68}}, {"form": "in place of Co, 1.0 Å from the plane", "such_places_per_nm2": 0.87, "r²SCAN": {"site_without_the_guest": {"neighbours": "5 Si at a mean 2.33 Å, 3 Ta at a mean 2.71 Å and 3 Co at a mean 2.68 Å", "Voronoi_volume_A3": 11.5}, "guest_to_neighbours_A": {"Si": [2.36, 2.42, 2.44, 2.51, 2.73], "Co": [2.37, 2.52, 2.53], "Ta": [2.58, 2.61, 3.01]}, "guest_Voronoi_volume_A3": 12.1, "largest_move_of_the_host_A": 0.21, "guest_Bader_charge_e": -0.26, "segregation_energy_eV": -1.46}}, {"form": "in place of Co, 0.7 Å from the plane (the roomiest site)", "such_places_per_nm2": 0.87, "r²SCAN": {"site_without_the_guest": {"neighbours": "6 Si at a mean 2.40 Å, 5 Co at a mean 2.79 Å and 4 Ta at a mean 3.38 Å", "Voronoi_volume_A3": 12.6}, "guest_off_that_site_A": 0.89, "guest_to_neighbours_A": {"Si": [2.36, 2.47, 2.69, 2.72], "Co": [2.45, 2.45], "Ta": [2.56, 2.63, 2.77, 3.16]}, "guest_Voronoi_volume_A3": 13.8, "largest_move_of_the_host_A": 0.42, "guest_Bader_charge_e": -0.29, "segregation_energy_eV": -1.45}}, {"form": "in place of Co, 3.3 Å from the plane (the tightest site)", "such_places_per_nm2": 0.87, "r²SCAN": {"site_without_the_guest": {"neighbours": "7 Si at a mean 2.33 Å and 6 Co at a mean 2.66 Å", "Voronoi_volume_A3": 10.1}, "guest_to_neighbours_A": {"Co": [2.36, 2.38, 2.48, 2.53, 2.6, 2.93], "Si": [2.44, 2.45, 2.45, 2.45, 2.46, 2.49, 2.62]}, "guest_Voronoi_volume_A3": 10.8, "largest_move_of_the_host_A": 0.27, "guest_Bader_charge_e": 0.27, "segregation_energy_eV": -0.3}}], "lowest_form": {"segregation_energy_eV": {"r²SCAN": -2.01, "PBEsol": -1.96, "RPBE": -1.86}, "agreement": "The methods agree on the sign. In r²SCAN, PBEsol and RPBE the interface binds the guest. They span 0.15 eV, or 7% of the largest."}, "cohesion": {"method": "The cell is parted between its two materials by 13 Å of vacuum, with a dipole correction, and relaxed. The change in the work of separation is the guest's energy on the faces less that in its lowest form at the interface (Rice and Wang's measure), so a positive one strengthens it and a negative one embrittles it. This is ideal brittle parting, with no plasticity, and it matters only as far as the guest gathers there. r²SCAN relaxed 4 forms on the faces, all but one from the potential. The two materials stay joined at the cell's second interface.", "lab_check": "This sort missed its lab check, of the sign of a guest's effect on adhesion. With the guest in the lowest form that counted on either face, r²SCAN (in some cases r²SCAN+rVV10) had the right sign in 12 of 13 cases where it lowers a measured adhesion, and in 6 of 11 where it raises one (3 of 11 before we found values on oxides' faces unsound, and stopped counting them). With the guest kept on the wire's face those were 9 of 13 and 9 of 11. Most of the measurements are loose, and a bare face can be far more reactive than a real one.", "doubts": ["Some of these results are doubtful; see the notes after them."], "with_the_guest_on_the_face_of_the_wire": {"form": "in place of Co, in the outermost plane of the face of CoSi", "r²SCAN": {"site_without_the_guest": {"neighbours": "5 Si at a mean 2.30 Å and 3 Co at a mean 2.67 Å"}, "guest_to_neighbours_A": {"Si": [2.36, 2.43, 2.46, 2.58, 2.71], "Co": [2.5, 2.55, 2.73]}, "largest_move_of_the_host_A": 0.23, "guest_Bader_charge_e": -0.12, "change_in_work_function_eV": -0.07, "segregation_energy_eV": -2.14}, "change_in_work_of_separation_eV_per_guest": {"r²SCAN": -0.13, "PBEsol": -0.39, "RPBE": -0.25}, "at_this_coverage": {"r²SCAN": {"J_m2": -0.02, "percent_of_the_clean_work": -0.5}}, "agreement": "The methods agree on the sign. In r²SCAN, PBEsol and RPBE it lowers the work of this parting, which isn't the easiest. They span 0.26 eV, or 67% of the largest."}, "with_the_guest_on_the_face_of_the_other_material": {"form": "1.6 Å beyond the outermost plane of the face of Ta, with one Co site left empty on the other face", "r²SCAN": {"site_without_the_guest": {"neighbours": "5 Si at a mean 2.30 Å and 3 Co at a mean 2.67 Å"}, "guest_to_neighbours_A": {"Ta": [2.47, 2.47, 2.74, 2.74]}, "largest_move_of_the_host_A": 0.25, "guest_Bader_charge_e": -0.86, "change_in_work_function_eV": 0.01, "segregation_energy_eV": -2.76}, "change_in_work_of_separation_eV_per_guest": {"r²SCAN": -0.76, "PBEsol": -0.66, "RPBE": -0.75}, "at_this_coverage": {"r²SCAN": {"J_m2": -0.11, "percent_of_the_clean_work": -2.8}}, "agreement": "The methods agree on the sign. In r²SCAN, PBEsol and RPBE it lowers the work of separation of the interface. They span 0.10 eV, or 13% of the largest."}, "notes_on_the_results": {"doubts": ["In r²SCAN and RPBE, on the faces, the cell without the guest is magnetic, which may be an artefact.", "The clean CoSi parts more easily within itself, so this isn't where the joint would break, and its own atoms may also gain by staying on the other face."]}}, "structure": {"about": "The lowest form at the interface, relaxed in r²SCAN, in Å, from the guest outwards. The interface is normal to z.", "cell": [[8.764, 0.0, 0.0], [-4.382, 13.147, 0.0], [-0.828, -0.681, 22.894]], "atoms": "Si 0.00 0.00 0.00; Co -1.17 1.93 -0.28; Co -1.24 -1.97 -0.26; Si 2.35 -0.06 -0.36; Si -2.42 -0.02 -0.25; Ta -1.41 -0.21 2.06; Si 0.92 2.16 -1.08; Ta 1.57 -0.29 2.04; Si 0.99 -2.40 -0.20; Si -1.24 -1.25 -2.40; Ta 0.72 2.38 1.71; Si 0.01 0.78 -3.21; Co 2.17 0.85 -2.45; Co -2.22 0.90 -2.40; Ta -0.47 -2.88 2.00; Co 3.05 1.98 -0.32; Co 0.92 -1.29 -3.34; Co 3.22 -2.11 -0.13; Ta -2.29 2.52 1.90; Si -1.30 2.99 -2.40; Si 3.02 -1.37 -2.41; Si -3.49 2.16 -0.85; Si -3.46 -2.18 -0.93; Ta 2.44 -2.92 2.08; Co 0.02 4.26 -1.00; Ta -0.33 1.17 4.23; Co 0.08 -4.44 -0.97; Co 4.39 -0.04 -1.23; Co 0.93 3.07 -3.25; Ta 0.54 -1.50 4.33; Si 2.14 4.14 -0.12; Si -1.96 -4.23 -0.08; Co 2.21 -3.48 -2.19; Co -2.14 -3.49 -2.26; Ta -4.36 -0.13 1.68; Si -2.05 4.20 -0.16; Si 0.09 -3.51 -3.09; Ta -3.39 -2.79 1.77; Co -3.44 -1.32 -3.25; Si 3.10 3.04 -2.37; Si 2.26 -4.48 -0.10; Si -2.14 0.01 -4.60; Ta 2.59 1.16 4.22; Ta -2.39 -1.52 4.27; Si 2.25 0.01 -4.61; Co -1.25 -2.24 -4.49; Co -1.26 2.16 -4.55; Ta -0.14 5.00 1.84; Ta -3.28 1.12 4.20; Co -0.01 -0.03 -5.47; Si -4.32 0.85 -3.28; Co -3.47 3.09 -3.23; Ta 0.44 -5.40 1.77; Ta 3.50 -1.45 4.26; Ta -1.21 3.79 4.21; Si 0.87 -2.20 -5.37; Ta 1.70 3.77 4.20; Si 0.88 2.21 -5.40; Co 3.12 -2.28 -4.48; Co 3.12 2.18 -4.54; Ta -5.12 2.59 1.89; Si 0.09 5.24 -3.09; Co -2.18 5.21 -2.26; Co 2.20 5.26 -2.18; Ta 1.42 -4.15 4.33; Ta -1.50 -4.11 4.34; Co -4.38 4.27 -0.81; Si -1.32 -5.74 -2.24; Ta -2.56 -5.43 2.06; Ta -3.13 5.22 1.91; Co 4.47 -4.49 -0.74; Si 4.45 -3.57 -3.04; Co -1.35 6.43 -0.12; Si 0.94 6.49 -0.36; Co 0.96 -5.70 -3.14; Si -2.12 -4.39 -4.47; Si -2.12 4.39 -4.52; Si 2.25 -4.40 -4.46; Si 2.26 4.41 -4.51; Ta -1.37 -0.18 6.58; Ta 1.59 -0.15 6.58; Ta 3.44 -5.50 2.00; Si -3.50 2.22 -5.39; Si 3.12 -5.75 -2.25; Co 0.02 4.35 -5.39; Co 0.01 -4.45 -5.34; Si -1.32 -1.37 -6.73; Co 4.39 -0.03 -5.45; Ta -4.10 3.79 4.23; Ta 0.72 2.50 6.53; Co -2.20 0.89 -6.72; Co 2.20 0.89 -6.73; Ta -0.48 -2.79 6.64; Ta -2.27 2.46 6.50; Ta 4.36 -4.10 4.29; Si -3.48 6.51 -0.82; Si -4.34 5.21 -3.04; Si 3.06 -1.36 -6.71; Si -1.30 3.03 -6.77; Ta 2.43 -2.83 6.64; Si 0.07 0.85 -7.59; Co 0.93 -1.30 -7.56; Ta 0.82 6.39 4.31; Si 5.26 -2.20 -5.34; Ta -4.26 -0.13 6.55; Co 2.20 -3.53 -6.62; Co -2.18 -3.53 -6.63; Ta -3.40 -2.76 6.62; Co -1.25 6.52 -4.42; Ta -2.07 6.41 4.31; Si 3.08 3.03 -6.78; Co -4.38 4.34 -5.39; Ta -5.99 5.20 2.07; Co 4.39 -4.44 -5.34; Si 0.05 -3.57 -7.48; Co 0.93 3.07 -7.66; Ta -0.20 5.09 6.56; Co 5.33 -5.69 -3.14; Co -3.45 -1.30 -7.58; Si 0.90 6.57 -5.29; Co -5.55 6.55 -0.04; Ta 0.44 -5.38 6.69; Ta -5.16 2.45 6.54; Co -2.17 5.25 -6.67; Co 2.20 5.25 -6.67; Si 4.43 0.83 -7.60; Ta -0.34 1.22 8.76; Ta -2.53 -5.41 6.61; Si -1.30 -5.77 -6.67; Co -3.45 3.08 -7.64; Ta -3.10 5.13 6.62; Ta 0.62 -1.35 8.89; Si -3.49 6.56 -5.28; Si 0.07 5.19 -7.55; Co -1.28 -2.25 -8.83; Ta -4.96 6.44 4.31; Si -2.14 0.01 -8.95; Co -1.24 2.14 -8.91; Ta 3.33 -5.45 6.69; Si 2.24 0.00 -9.01; Si 3.08 -5.78 -6.67; Si 4.45 -3.56 -7.46; Ta 2.53 1.27 8.96; Ta -2.36 -1.49 9.06; Co 0.94 -5.74 -7.53; Ta 3.45 -1.41 8.81; Co 3.14 -2.24 -8.77; Ta -1.29 3.72 8.75; Ta -3.27 1.09 8.97; Co -5.64 6.52 -4.40; Co 3.11 2.14 -8.94; Co 0.02 -0.04 -9.80; Si 0.88 -2.18 -9.61; Ta -1.52 -4.12 8.91; Ta 1.74 3.81 9.07; Si 2.25 -4.39 -8.80; Si -4.30 5.20 -7.54; Si -2.13 -4.40 -8.87; Si 0.88 2.21 -9.85; Ta 1.38 -4.05 9.22; Si 2.25 4.38 -8.96; Si -2.11 4.37 -9.03; Ta -6.05 5.07 6.59; Ta -4.07 3.72 8.85; Si -3.49 2.19 -9.76; Co 0.01 -4.49 -9.64; Co 4.36 -0.08 -9.84; Ta 4.43 -4.08 8.94; Co 0.00 4.35 -9.88; Co 5.32 -5.72 -7.52; Si -0.91 0.03 10.92; Co -1.27 6.50 -8.84; Co 0.16 2.48 10.87; Ta -0.66 -6.82 8.86; Si 5.24 -2.20 -9.68; Co -0.07 -2.16 11.05; Si -1.36 -1.39 -11.11; Co -2.18 0.91 -11.10; Co 4.39 -4.41 -9.63; Co 2.14 0.86 -11.28; Si 3.68 0.13 10.96; Co -4.35 4.36 -9.82; Co 2.19 -3.45 -10.86; Ta 2.32 -6.76 9.15; Si 2.19 -2.01 11.28; Si -2.10 2.41 11.22; Si 0.90 6.59 -9.67; Co -2.19 -3.52 -11.03; Si -0.62 4.74 10.94; Co -4.39 2.39 10.96; Si 3.06 3.05 -11.25; Si -0.75 -4.23 11.27; Co 4.47 -2.07 11.01; Si -3.45 6.55 -9.72; Co -5.61 6.51 -8.83; Ta 5.22 -6.79 8.96; Si 3.43 -4.17 11.19; Co 2.25 5.36 -11.04; Co -2.14 5.26 -11.31; Co 0.20 -6.24 11.04; Si -1.26 -5.67 -11.31; Si 3.10 -5.71 -11.03; Si -5.22 4.68 10.99; Co 4.44 -6.20 11.12"}, "notes_on_the_results": {"doubts": ["r²SCAN gives CoSi moments here that are probably that functional's error, and which have moved its values at such interfaces by up to about 30%. So the other methods are the better guide.", "In r²SCAN, at the interface, the cell without the guest is magnetic, which may be an artefact."]}, "run_times": ["relaxations with the learned potential PET-MAD, which propose the guest's sites, 3 runs (128 to 204 atoms): 69 to 640 s each on 16 vCPUs (AMD EPYC).", "r²SCAN relaxation, 3 runs (128 atoms): 76 to 137 s each on 8 vCPUs (AMD EPYC).", "r²SCAN single point, with a search for lower electronic states, in the DFT code, 14 runs (128 to 204 atoms): 32 to 578 s each on one H200.", "PBEsol stresses of the perfect crystal, for its lattice, in the DFT code (8 atoms): 11 s on 16 vCPUs (AMD EPYC).", "PBEsol single point, with a search for lower electronic states, in the DFT code, 2 runs (128 atoms): 222 to 246 s each on 16 vCPUs (AMD EPYC).", "RPBE stresses of the perfect crystal, for its lattice, in the DFT code (8 atoms): 11 s on 16 vCPUs (AMD EPYC).", "RPBE single point, with a search for lower electronic states, in the DFT code, 2 runs (128 atoms): 196 to 271 s each on 16 vCPUs (AMD EPYC).", "r²SCAN relaxation, 5 runs (204 atoms): 19 to 52 s each on one H200.", "r²SCAN relaxation, 8 runs (204 atoms): 448 to 720 s each on 16 vCPUs (AMD EPYC, Intel Xeon).", "PBEsol single point, with a search for lower electronic states, in the DFT code, 5 runs (204 atoms): 25 to 64 s each on one H200.", "RPBE single point, with a search for lower electronic states, in the DFT code, 5 runs (204 atoms): 33 to 64 s each on one H200.", "r²SCAN relaxation, 3 runs (204 to 432 atoms): 21 to 53 s each on one H100.", "r²SCAN single point, with a search for lower electronic states, in the DFT code, 4 runs (128 to 432 atoms): 41 to 196 s each on one H100.", "PBEsol single point, with a search for lower electronic states, in the DFT code (204 atoms): 55 s on one H100.", "RPBE single point, with a search for lower electronic states, in the DFT code (204 atoms): 74 s on one H100."]}